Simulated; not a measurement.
{"formula": "PbMgNiO4", "space_group": "Imma", "property": "magnetic ordering temperature, exchange couplings and magnons", "method": {"name": "r²SCAN+U (U = 2.4 eV on Ni) fit to collinear orders' energies, with a classical Monte Carlo", "program": "The DFT code and UppASD 6.0.2", "known_error": "On oxides and fluorides with a U it was mostly too low, and came within a quarter of the measured ordering temperature for 7 of 9 in our first test but only 1 of 11 in a second, where it gave 0.1 to 2 times the measured one, and it was far too high for a ferromagnetic iodide."}, "notes": ["The couplings are from the energies of collinear orders, with the relaxed crystal held. 15 runs were made, in cells of up to 28 atoms. The k-meshes have 30 to 64 points.", "The magnons are from linear spin-wave theory without anisotropy.", "The Curie–Weiss temperature is much rougher than an ordering temperature, and can have the wrong sign where couplings compete.", "A coupling's neighbours are the number of such pairs that an atom of its first site has, on average.", "With the same couplings, quantum spins S would have mean-field and Curie–Weiss temperatures (S + 1)/S times as large as these classical ones.", "With a U the couplings and magnons may still be too strong. Classical spins order too low, which can hide that in the temperature.", "The values leave out spin–orbit coupling.", "The remaining notes are on the crystal's structure and ground state.", "In our tests on oxides of divalent Mn or Ni, the gap in r²SCAN with a U was mostly too narrow, by up to 1.8 eV.", "r²SCAN+U can choose the wrong magnetic order, or give one to a crystal that really has none."], "structure": {"cell": {"a": 6.146, "b": 6.424, "c": 8.651}, "sites": [["Pb", "4a", 0, 0, 0], ["Mg", "4e", 0, 0.25, 0.6319], ["Ni", "4c", 0.25, 0.25, 0.25], ["O", "8h", 0, 0.0203, 0.2453], ["O", "8i", 0.244, 0.25, 0.0087]], "relaxed_in": "r²SCAN+U (U = 2.4 eV on Ni)", "starting_structure": "a calculated one from the Alexandria database"}, "values": {"neel_temperature_K": 17, "mean_field_temperature_K": 27, "curie_weiss_temperature_K": -4.1, "model_keeps_the_order": true, "magnon_bandwidth_meV": 13, "fastest_magnon_speed_km_per_s": 2.6, "slowest_magnon_speed_km_per_s": 1.5, "mean_spins_with_what_they_induce_μB": {"Ni": 2.0}, "chief_couplings": [{"pair": "Ni–Ni", "distance_Å": 3.07, "neighbours": 2, "spins": "parallel", "J_meV": 2.26}, {"pair": "Ni–Ni", "distance_Å": 6.15, "neighbours": 2, "spins": "parallel", "J_meV": -0.58}, {"pair": "Ni–Ni", "distance_Å": 6.2, "neighbours": 4, "spins": "opposed", "J_meV": -0.73}, {"pair": "Ni–Ni", "distance_Å": 6.2, "neighbours": 4, "spins": "opposed", "J_meV": -0.26}, {"pair": "Ni–Ni", "distance_Å": 6.42, "neighbours": 2, "spins": "parallel", "J_meV": -0.22}]}, "ground_state": {"method": "r²SCAN+U", "program": "dft", "energy_above_hull_meV_per_atom": 40, "magnetic_order": "antiferromagnetic"}, "notes_on_the_results": {"notes": ["They are fitted to E = −Σ J e·e over pairs of unit vectors, so a positive J favours parallel spins. There are 7 couplings, out to 7.1 Å, which take in those of longer bonds. Of the couplings, 2 are too small to tell from none, and taken as none. The fit misses the energies by 0.02 meV per spin, where those energies span 8.5 meV per spin.", "All of one atom's couplings add up to: Ni +6.90 meV. In such a sum each counts as positive where it favours this order. In the model, parallel spins lie 4.0 meV per spin above this order, with the structure held.", "In the model this order is stable against every small turn, so no spiral, canting or other order lies lower."]}, "run_times": {"this_property": ["r²SCAN+U single point, 5 runs (spin-polarised): from 23 s (14 atoms, 4×4×4 k-mesh) to 52 s (28 atoms, 36 k-points) on 4 vCPUs (Intel Xeon), summing to 3.1 min.", "r²SCAN+U single point, 10 runs (28 atoms, 30 k-points, spin-polarised): 10 to 46 s each on 16 vCPUs (Intel Xeon), summing to 2.9 min.", "UppASD, classical Heisenberg Monte Carlo temperature scan with the model's ground state and spin waves (4 spins and 28 couplings per cell, supercells of some thousands of spins): 39 s on 16 vCPUs (AMD EPYC).", "Together these used 69 vCPU-minutes."]}}